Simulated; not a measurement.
{"formula": "LiCu2AsS4", "space_group": "I-42m", "property": "spin–orbit splittings at the band edges", "method": {"name": "r²SCAN with spin–orbit coupling", "program": "dft", "known_error": "In our tests on 11 semiconductors with no atom heavier than tellurium, r²SCAN's split-off energies were typically 5% under the measured ones (in Carrier and Wei, arXiv:cond-mat/0403409), while its gaps are usually too narrow, and its spin splittings have had only one test against measurement (Sakano et al., arXiv:1205.3005)."}, "notes": ["The bands, and so the gap, were made self-consistent with spin–orbit coupling, with no atom moved.", "Coordinates of k are in the reciprocal axes of the conventional cell.", "The remaining notes are on the crystal's structure and ground state.", "r²SCAN puts Cu's and Ag's filled d levels too high, so such a compound's gap is typically 0.6 to 1.1 eV too narrow, and can close."], "caution": "Some of these results are doubtful; see the notes after them.", "values": {"r²SCAN_gap_without_the_coupling_eV": 0.83, "r²SCAN_gap_with_the_coupling_eV": 0.81, "valence_top_at": "Γ", "conduction_bottom_at": "zone-boundary point k = (0.5, 0.5, 0)", "valence_spin_splitting_meV": 0, "valence_spin_splitting_coefficient_α_eV_Å": 0.08, "conduction_spin_splitting_meV": 0, "conduction_spin_splitting_coefficient_α_eV_Å": "under 0.05"}, "structure": {"cell": {"a": 5.449, "c": 10.134}, "sites": [["Li", "2a", 0, 0, 0], ["Cu", "4d", 0, 0.5, 0.25], ["As", "2b", 0, 0, 0.5], ["S", "8i", 0.2324, 0.2324, 0.3702]], "relaxed_in": "r²SCAN", "starting_structure": "a calculated one from the Alexandria database"}, "ground_state": {"method": "r²SCAN", "program": "dft", "energy_above_hull_meV_per_atom": 12, "magnetic_order": "none"}, "notes_on_the_results": {"notes": ["r²SCAN's gap with the coupling, 0.81 eV, is well under HSE06's with spin–orbit coupling, 1.68, which can make the spin splittings many times too large.", "Without the coupling, the valence edge at Γ has three levels within 115 meV. With it, the second pair of levels there lies 35 meV lower than the first, and the third 136 meV lower. The closest fit to one threefold level has a split-off energy of 46 meV, with the reverse of the coupling's sign in p orbitals. That doesn't count as a value, since unrelated levels can fit so small an energy by chance.", "Without the coupling, the conduction edge isn't a threefold level that lies clear of the other bands, so it gets no split-off energy.", "Spins at the valence edge: the band's two branches lie within 1 meV of each other. Near Γ they part by 2αk, with a linear coefficient α of 0.08 eV Å across [0 0 1] and next to nothing along it. The two branches carry next to no spin. What they have is about 1% of a full spin, and its share on one axis, 50%, doesn't count.", "Spins at the conduction edge: the band's two branches lie within 1 meV of each other. Near the zone-boundary point k = (0.5, 0.5, 0) they have no splitting that is linear in k, or one with a coefficient under 0.05 eV Å. The fit gives about 0.026, which is too small to be resolved here."]}, "run_times": {"this_property": ["r²SCAN+SOC single point with band energies (8 atoms, 5×5×5 k-mesh, with a search for the band edges over many further k-points): 11 s on 16 vCPUs (AMD EPYC)."]}}